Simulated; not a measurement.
{"formula": "RbKF6", "space_group": "C2/m", "property": "effective masses", "method": {"name": "r²SCAN without spin–orbit coupling or phonons, as the bare bands' conductivity masses, averaged over each edge's carriers at 300 K", "program": "The DFT code and BoltzTraP2 26.3.1", "known_error": "We have no test on magnets, whose masses depend strongly on the functional."}, "notes": ["A carrier's mass is the harmonic mean over directions.", "The distance to the next band is the least at one k-point, among the states within 0.1 eV of the edge.", "A density-of-states mass is that of one band with both spins which would hold as many carriers.", "The moments are held in their order, which a real crystal may have lost at 300 K. Another order, even of nearly the same energy, can halve or double a heavy mass.", "Values are capped at 50 mₑ. A heavier mass is only rough, and the interpolation's noise can make it far too light.", "Coordinates of k are in the reciprocal axes of the conventional cell.", "The remaining notes are on the crystal's structure and ground state.", "Where the moments lie on non-metals, the gap in r²SCAN can be far narrower than a hybrid functional's.", "r²SCAN can choose the wrong magnetic order, or give one to a crystal that really has none."], "caution": "Some of these results are doubtful; see the notes after them.", "values": {"electron_mass_mₑ": 0.33, "electron_masses_by_direction_mₑ": {"along b": 0.11, "at 15° from the normal to the bc plane": "over 50", "at 15° from c": "over 50"}, "electron_density_of_states_mass_mₑ": 5.9, "effective_density_of_conduction_states_at_300_K_per_cm3": 3.6e+20, "conduction_bottom_at": "zone-boundary point k = (0.5, 0.5, 0.5)", "distance_to_the_next_conduction_band_of_its_spin_eV": 0.0, "distance_to_the_conduction_bottom_of_the_other_spin_eV": 0.38, "hole_mass_mₑ": 0.29, "hole_masses_by_direction_mₑ": {"along b": 0.096, "across that direction": "over 50"}, "hole_density_of_states_mass_mₑ": 6.8, "effective_density_of_valence_states_at_300_K_per_cm3": 4.5e+20, "valence_top_at": "zone-boundary point k = (0.5, 0.5, 0.5)", "distance_to_the_next_valence_band_of_its_spin_eV": 0.0, "distance_to_the_valence_top_of_the_other_spin_eV": 0.4}, "structure": {"cell": {"a": 7.451, "b": 5.644, "c": 7.472, "beta": 88.65}, "sites": [["Rb", "2a", 0, 0, 0], ["K", "2d", 0, 0.5, 0.5], ["F", "4i", 0.2498, 0, 0.2621], ["F", "8j", 0.2557, 0.1617, 0.7403]], "relaxed_in": "r²SCAN", "starting_structure": "a calculated one from the Alexandria database"}, "ground_state": {"method": "r²SCAN", "program": "dft", "energy_above_hull_meV_per_atom": 75, "magnetic_order": "ferrimagnetic", "kind_of_order_is_decided_in_this_method": false}, "notes_on_the_results": {"notes": ["Electrons, whose edge lies at the zone-boundary point k = (0.5, 0.5, 0.5): 0.11 mₑ along b, 330 at 15° from the normal to the bc plane and 530 at 15° from c, with a harmonic mean of 0.33. Their density-of-states mass, that of one band with both spins which would hold as many carriers as all their valleys do, is 5.94 mₑ. At the edge's own wavevector, the next band of its spin lies 0.02 eV higher. Among the states within 0.1 eV of the edge, that vertical distance falls to zero. The other spin's edge lies about 0.38 eV higher.", "Holes, whose edge lies at the zone-boundary point k = (0.5, 0.5, 0.5): 0.096 mₑ along b and over 410 across that direction, with a harmonic mean of 0.29. Their density-of-states mass, that of one band with both spins which would hold as many carriers as all their valleys do, is 6.80 mₑ. Two bands of one spin meet at the edge, to within 5 meV. The other spin's edge lies about 0.40 eV lower.", "The gap of these bands, 1.06 eV, is well under HSE06's, 2.77, so a light band's mass is probably too light.", "The remaining notes are on the crystal's structure and ground state.", "The magnetic order is undecided, since the lowest states are too close to rank with confidence."]}, "run_times": {"this_property": ["r²SCAN single point with band energies, 6 runs (8 atoms, 256 k-points, spin-polarised): from 13 s (bands at 1 k-point) to 19 s (bands at 320 k-points) on 16 vCPUs, summing to 98 s.", "BoltzTraP2, band interpolation and Boltzmann transport (8 atoms, 8 bands, 593 irreducible k-points): 8 s on 4 vCPUs (AMD EPYC).", "Together these used 27 vCPU-minutes."]}}